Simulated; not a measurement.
{"formula": "SmFe4Al8", "space_group": "I4/mmm", "property": "Bader charges", "method": {"name": "r²SCAN, with Bader's analysis of the density", "program": "our DFT code", "known_error": "In our tests on ten compounds of lanthanides with 4f in the core, our DFT code's charge on the lanthanide was 0.03 to 0.08 e higher than VASP's, and no other element's differed by more."}, "notes": ["Sites are numbered by element in the order of the structure's list, and are given only where an element's atoms differ by 0.05 e or more.", "A Bader charge is not an oxidation state: in a salt it's usually smaller, and in an alloy it also counts how the atoms share the space.", "Our own script averages the atoms' charges, and gives any maximum of the density on a bond between two like atoms of a non-metal or metalloid to those atoms.", "Electrons between the atoms, as in an electride, count as an atom's unless the density has a maximum there.", "The remaining notes are on the crystal's structure and ground state.", "Sm is calculated as trivalent, with its 4f electrons held in the core, so their moment and levels are left out. Its PAW file is pslibrary's, regenerated with an added f projector that was set by agreement with VASP.", "r²SCAN can give a metal moments that are too large, or that the real one lacks, and can choose the wrong order."], "caution": "The crystal's structure or ground state is in some doubt; see the notes after the results.", "values": {"mean_charges_e": {"Sm": 1.33, "Fe": -1.77, "Al": 0.72}, "charges_of_unlike_sites_e": {"Al1": 0.58, "Al2": 0.85}, "mean_basin_volumes_Å3": {"Sm": 17.7, "Fe": 19.6, "Al": 12.0}}, "structure": {"cell": {"a": 8.767, "c": 5.002}, "sites": [["Sm", "2a", 0, 0, 0], ["Fe", "8f", 0.25, 0.25, 0.25], ["Al", "8i", 0.3428, 0, 0], ["Al", "8j", 0.276, 0.5, 0]], "relaxed_in": "r²SCAN", "starting_structure": "a calculated one from the Materials Project"}, "ground_state": {"method": "r²SCAN", "program": "our DFT code", "energy_above_hull_meV_per_atom": 0, "magnetic_order_without_4f_moments": "ferromagnetic", "kind_of_order_is_decided_in_this_method": false}, "notes_on_the_results": {"notes": ["The remaining notes are on the crystal's structure and ground state.", "The magnetic order is undecided, since the lowest states are too close to rank with confidence."]}, "run_times": {"this_property": ["Our DFT code, r²SCAN single point with Bader charges (13 atoms, 500 k-points, spin-polarised): 29 s on 16 vCPUs (AMD EPYC)."]}}